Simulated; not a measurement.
{"formula": "Ba2TlIn", "space_group": "Amm2", "property": "orbital make-up of the electronic states", "method": {"name": "r²SCAN, with Löwdin's projections of the states", "program": "our DFT code", "known_error": "In our tests on 61 crystals, our DFT code and VASP agreed within 0.05 eV on a centre and 1 point on a share nine times in ten, but another choice of orbitals often changes a share by 10 to 60% of itself, and typically moves a centre by 0.1 eV, or by 0.3 for an early metal's d and 0.7 for a metal's p."}, "notes": ["Our DFT code projects the states on free atoms' orbitals, made orthogonal by Löwdin's method, and our own script averages over energy, so counts and shares are approximate.", "A shell's centre is the mean energy of the middle 80% of its filled states, over all its element's atoms, and its marks are the means around their 10% and 90% points. Its count includes its share of the bonds, so a formally empty shell has one too.", "Energies are from the Fermi level, and states are counted down to −17 eV. A shell may have gaps between its marks, so its centre is a mean and needn't be a level. Weight in a distant band can pull a mark far out, and the centre too.", "Densities of states are of both spins, and are converged to about 5%, except beside narrow peaks and in dips. Those at the Fermi level are averaged over about 0.1 eV, so beside a steep edge they take in its tail.", "The rest of the states lies in shells that aren't named, such as most elements' outer s, or in no orbital, as between the atoms. Most metals' empty p shells aren't projected on, so their neighbours' counts and shares take in part of that weight.", "The empty d shell of Ba is projected on for the shares, and not for the counts.", "The d shell of Ba is wide enough to take in part of the neighbours' states, so its weight at the Fermi level can be too high.", "These states are calculated without spin–orbit coupling, which would split Ba 5p, In 5p and Tl 6p."], "structure": {"cell": {"a": 5.677, "b": 8.288, "c": 12.569}, "sites": [["Ba", "2a", 0, 0, 0], ["Ba", "2a", 0, 0, 0.4564], ["Ba", "2b", 0.5, 0, 0.2036], ["Ba", "2b", 0.5, 0, 0.6578], ["Tl", "4d", 0, 0.2082, 0.7465], ["In", "4e", 0.5, 0.2012, 0.9114]], "relaxed_in": "r²SCAN", "starting_structure": "a calculated one from the Open Quantum Materials Database"}, "values": {"filled_shells": {"Ba 5p": {"electrons_per_atom": 5.9, "centre_eV": -14.39, "lower_mark_eV": -14.8, "upper_mark_eV": -14.0}, "Tl 6s": {"electrons_per_atom": 1.6, "centre_eV": -6.4, "lower_mark_eV": -7.3, "upper_mark_eV": -4.5}, "Tl 6p": {"electrons_per_atom": 2.6, "centre_eV": -1.34, "lower_mark_eV": -6.2, "upper_mark_eV": -0.4}, "In 5s": {"electrons_per_atom": 1.5, "centre_eV": -5.02, "lower_mark_eV": -6.3, "upper_mark_eV": -3.4}, "In 5p": {"electrons_per_atom": 2.7, "centre_eV": -1.33, "lower_mark_eV": -6.2, "upper_mark_eV": -0.5}}, "states_at_the_fermi_level_per_eV_per_atom": 0.26, "mean_states_per_eV_per_atom_in_ranges_from_the_fermi_level": {"−1.5 to 0 eV": 0.82, "−0.3 to 0 eV": 0.35, "0 to 0.3 eV": 0.35, "0 to 1.5 eV": 0.74}, "shares_at_the_fermi_level_percent": {"Ba 5d": 46, "In 5p": 21, "Tl 6p": 19, "In 5s": 3, "Tl 6s": 3, "the rest": 7}, "states_at_the_fermi_level_per_eV_per_atom_of_its_element": {"Ba 5d": 0.24, "Tl 6s": 0.032, "Tl 6p": 0.2, "In 5s": 0.032, "In 5p": 0.22}}, "ground_state": {"method": "r²SCAN", "program": "our DFT code", "energy_above_hull_meV_per_atom": 3, "magnetic_order": "none"}, "notes_on_the_results": {"notes": ["Within 1.5 eV of the Fermi level the density of states, per eV and atom and averaged over about 0.1 eV, is highest (1.35) at the upper end of that range. Within 1.5 eV of the Fermi level it is lowest (0.24) at +0.05 eV."]}, "run_times": {"this_property": ["Our DFT code, r²SCAN single point with density of states, 2 runs (8 atoms, 150 k-points, 1,200-point k-mesh for the density of states): 63 to 82 s each on 16 vCPUs (Intel Xeon).", "Of these, the runs added for the analysis of the shells (methods run: r²SCAN) used 22 vCPU-minutes.", "Of these, the runs added for the analysis of the Fermi level (methods run: r²SCAN) used 17 vCPU-minutes.", "A calculation may also rest on runs that weren't added for it."]}}